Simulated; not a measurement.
{"formula": "ZnTa2O6", "space_group": "P321", "property": "orbital make-up of the electronic states", "method": {"name": "r²SCAN, with Löwdin's projections of the states", "program": "our DFT code", "known_error": "In our tests on 61 crystals, our DFT code and VASP agreed within 0.05 eV on a centre and 1 point on a share nine times in ten, but another choice of orbitals often changes a share by 10 to 60% of itself, and typically moves a centre by 0.1 eV, or by 0.3 for an early metal's d and 0.7 for a metal's p."}, "notes": ["Our DFT code projects the states on free atoms' orbitals, made orthogonal by Löwdin's method, and our own script averages over energy, so counts and shares are approximate.", "A shell's centre is the mean energy of the middle 80% of its filled states, over all its element's atoms, and its marks are the means around their 10% and 90% points. Its count includes its share of the bonds, so a formally empty shell has one too.", "What a shell has below the lowest energy that is counted, as in the 2s bands of N, O and F, is left out, so its count can be short.", "In our tests against measurement (in arXiv:1505.05245 and arXiv:2007.11150), r²SCAN put the d states of Zn and Cd 1.6 to 3.2 eV too high.", "Energies are from the valence-band top, and states are counted down to −12 eV, or −17 for Zn 3d. A shell may have gaps between its marks, so its centre is a mean and needn't be a level. Weight in a distant band can pull a mark far out, and the centre too.", "The shares of the highest filled and the lowest empty state are means over any states that are degenerate with them. Those within 0.3 eV can differ, since a flatter band nearby can outweigh that state.", "The rest of the states lies in shells that aren't named, such as most elements' outer s, or in no orbital, as between the atoms. Most metals' empty p shells aren't projected on, so their neighbours' counts and shares take in part of that weight.", "These states are calculated without spin–orbit coupling, which would split Ta 5d.", "The remaining notes are on the crystal's structure and ground state.", "In a wide-gap oxide of Ti, V, Nb, Ta, Mo or W, the gap in r²SCAN is typically 0 to 15% below the measured edge of absorption, by our tests."], "structure": {"cell": {"a": 8.702, "c": 4.572}, "sites": [["Zn", "1a", 0, 0, 0], ["Zn", "2d", "1/3", "2/3", 0.4902], ["Ta", "3e", 0.6371, 0, 0], ["Ta", "3f", 0.3027, 0, 0.5], ["O", "6g", 0.0995, 0.541, 0.7392], ["O", "6g", 0.111, 0.8786, 0.7624], ["O", "6g", 0.2105, 0.7805, 0.2557]], "relaxed_in": "r²SCAN", "starting_structure": "a calculated one from the Alexandria database"}, "values": {"filled_shells": {"Zn 3d": {"electrons_per_atom": 9.9, "centre_eV": -4.11, "lower_mark_eV": -5.2, "upper_mark_eV": -1.8}, "Ta 5d": {"electrons_per_atom": 2.3, "centre_eV": -3.9, "lower_mark_eV": -5.6, "upper_mark_eV": -1.4}, "O 2p": {"electrons_per_atom": 5.0, "centre_eV": -2.64, "lower_mark_eV": -5.3, "upper_mark_eV": -0.5}}, "shares_within_0.3_eV_of_the_valence_band_top_percent": {"O 2p": 83, "Zn 3d": 13, "Ta 5d": 2, "the rest": 2}, "shares_within_0.3_eV_of_the_conduction_band_bottom_percent": {"Ta 5d": 84, "O 2p": 10, "the rest": 6}, "shares_of_the_highest_filled_state_percent": {"O 2p": 82, "Zn 3d": 16, "Ta 5d": 1, "the rest": 2}, "shares_of_the_lowest_empty_state_percent": {"Ta 5d": 84, "O 2p": 8, "the rest": 7}}, "ground_state": {"method": "r²SCAN", "program": "our DFT code", "energy_above_hull_meV_per_atom": 17, "magnetic_order": "none"}, "notes_on_the_results": {"notes": ["The remaining notes are on the crystal's structure and ground state.", "The crystal lies 17 meV per atom above another structure of this formula, a measured one (COD 2002311) in space group Pbcn."]}, "run_times": {"this_property": ["Our DFT code, r²SCAN single point with density of states (27 atoms, 96 k-points, 768-point k-mesh for the density of states): 73 s on 16 vCPUs (AMD EPYC)."]}}